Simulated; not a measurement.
{"formula": "MgZnO2", "space_group": "P3m1", "property": "point defect", "of": {"defect": "O vacancy", "site": ["O", "1a", 0, 0, 0.6131]}, "method": {"name": "r²SCAN supercell at one k-point, searched from several starting structures in PBEsol, corrected for its size, and set against HSE06's band edges", "program": "VASP 6.6.1, with our DFT code for the band edges and the permittivity, and pydefect 0.10.1 for the correction", "known_error": "Seven anion vacancies' levels were 0.6 eV from measured ones on average; formation energies were 0.5 eV off for Schottky and Frenkel pairs, nearly all in halides, and a like calculation of neutral oxygen vacancies was 0.8 eV off."}, "notes": ["The remaining notes are on the crystal's structure and ground state.", "The gap of an oxide of Zn, Cd, In or tetravalent Sn in r²SCAN is often half the real one."], "caution": "Some of these results are doubtful; see the notes after them.", "values": {"host_band_gap_eV": 3.54, "stable_charges": [2, 0], "further_charges_may_be_stable": true, "transition_levels": [{"charges": "+2/0", "above_valence_band_eV": 1.94, "below_conduction_band_eV": 1.6}], "formation_energy_with_fermi_level_at_valence_band_top_eV": {"+2": -2.61, "+1": -0.61, "0": 1.26}, "formation_energy_with_fermi_level_in_mid_gap_eV": 0.93, "growth_for_these_energies": {"favours_the_defect": "most", "chemical_potentials_from_elements_at_0_K_eV": {"O": -3.27}, "in_equilibrium_with": ["the phases into which the crystal would decompose, in its place", "elemental Zn", "solid MgO from the Materials Project"]}, "opposite_growth": {"chemical_potentials_from_elements_at_0_K_eV": {"O": -1.1}, "in_equilibrium_with": ["the phases into which the crystal would decompose, in its place", "O₂ gas at 1000 K and 1 bar"], "adds_to_formation_energy_eV": 2.17}, "capture_of_a_carrier": {"charge_before": 0, "captures": "hole", "zero_phonon_line_eV": 1.87, "relaxation_energy_eV": 1.08, "mean_phonon_energy_meV": 33, "huang_rhys_factor": 32.9, "classical_barrier_to_nonradiative_capture_eV": 0.15, "emission_peak_if_radiative_eV": 0.8, "emission_width_at_300_K_eV": 0.59}}, "structure": {"cell": {"a": 3.261, "c": 5.128}, "sites": [["Mg", "1a", 0, 0, 0], ["Zn", "1b", "1/3", "2/3", 0.4939], ["O", "1a", 0, 0, 0.6131], ["O", "1b", "1/3", "2/3", 0.1078]], "relaxed_in": "r²SCAN", "starting_structure": "a calculated one from the Materials Project"}, "ground_state": {"method": "r²SCAN", "program": "our DFT code", "energy_above_hull_meV_per_atom": 53, "magnetic_order": "none"}, "notes_on_the_results": {"notes": ["Charges from +2 to 0 were calculated, in a supercell of 72 atoms whose images lie 9.8 Å apart. There, at one mean-value k-point, away from Γ, VASP relaxed eight defect structures with PBEsol, and then, with r²SCAN, the best at each charge that the defect held. A relaxation stops, often at its first step in the second functional, once it is predicted to gain under 4 meV more in the first or 8 meV in the second, and that gain is counted. One that runs out of steps may have up to 50 meV left. The size correction (after Kumagai and Oba) uses a static permittivity of 7.0 to 7.5 by axis. Of two sites it is on the one that is lowest at a charge of +2, by 1.46 eV in PBEsol. Its other charges were started only there, and on another site its levels may differ.", "Aligned by the mean electrostatic potential, HSE06's valence-band top lies 0.92 eV below r²SCAN's, and its conduction-band bottom 0.30 eV above r²SCAN's, whose gap is 2.31 eV with the supercell's settings. Unless it is said below, a deep level stays put while those edges move, so its depth changes by that edge's shift.", "The level (+2/0) takes more than one electron at once, but there the charge +1 lies 0.06 eV higher, so near that a negative U isn't shown.", "At a charge of +2, its nearest Mg (at first 1.98 Å away) moves about 0.75 Å outwards, and its 3 nearest Zn (at first 1.98 Å away) move about 0.4 Å outwards. At a charge of 0, its nearest Mg (at first 1.98 Å away) moves about 0.1 Å outwards, and its 3 nearest Zn (at first 1.98 Å away) move about 0.2 Å inwards.", "These energies put the crystal 53 meV per atom above its competing phases of other formulas, so it is taken as level with them, which narrows the chemical potentials' range or fixes them.", "At a charge of 0 the defect can capture a hole from the valence-band top, which frees 1.87 eV. The atoms then move, by 4.8 amu^½ Å in mass-weighted distance, and give 1.08 eV to phonons, so the emission peaks at 0.80 eV. Of that relaxation, 0.28 eV is the correction for the cell's size, mostly for the ions' polarisation beyond it. The motion and its forces are only those within the cell. By the forces that set off that motion, the phonons' mean energy is 33 meV, and so the Huang–Rhys factor is 33. That makes the band 0.44 eV wide at half its height in the cold, and 0.59 eV at 300 K. The two states' parabolas cross 0.15 eV up, which is the classical barrier to capture without light. Any error in HSE06's gap passes into these energies. This capture is at the level (+1/0), 1.87 eV above the valence-band top and 1.66 eV below the conduction-band bottom. That isn't among the levels above, since the state at a charge of +1 misses being stable by 0.06 eV where it comes nearest. In that state, with one unpaired electron and 69% of the atoms' spin on three Zn and five O, its nearest Mg (at first 1.98 Å away) moves about 0.65 Å outwards, and its 3 nearest Zn (at first 1.98 Å away) move about 0.05 Å outwards. Stiff modes rule the phonons' mean energy, so the Huang–Rhys factor is a lower bound. In our tests in GaN, this method's emission peaks were 0.15 to 0.9 eV too low.", "No run was made at a negative charge, since the search stops where PBEsol shows no level of the defect's own for more electrons, so such a state isn't ruled out.", "O₂ is taken as no richer than at 1000 K and 1 bar, and all else is at 0 K. With the Fermi level less than 1.30 eV above the valence-band top its energy is below zero, so it would form until it had pushed the Fermi level back. No growth is in equilibrium with so unstable a crystal. Its own atoms' chemical potentials are on average 0.05 eV higher than those that are used, and one element's may be several times that, which would shift the formation energies, but not the levels.", "HSE06 often makes so wide a gap too narrow, by a few tenths of an eV or, in the widest, by over 2 eV, so levels may lie further from one edge or both than is given, and one just inside the true gap may be missed. The edges' error also passes into the formation energies of charged states, and of those with a shallow or localised carrier.", "Another form of this crystal is 3 meV per atom lower, so this one may be unstable to a distortion that this supercell can't hold."]}, "run_times": {"this_property": ["Our DFT code, r²SCAN single point (4 atoms, 240 k-points): 5 s on 4 vCPUs (AMD EPYC).", "Our DFT code, HSE06 single point (4 atoms, 240 k-points): 8 s on 16 vCPUs (AMD EPYC).", "Our DFT code, r²SCAN single point with band energies (4 atoms, 450 k-points, bands at 4 k-points): 6 s on 4 vCPUs (AMD EPYC).", "Our DFT code, r²SCAN DFPT Γ-point phonons, permittivity and Born charges with their ground state (4 atoms, 384 k-points, further k-points of its own for the field's response): 30 s on 4 vCPUs (Intel Xeon Platinum 8488C).", "pydefect, finite-size charge corrections, 9 runs: 1 to 2 s each on 4 vCPUs (AMD EPYC), summing to 17 s.", "Its runs, timed or not, include those on the perfect crystal, and any on an element, but not those behind its hull of competing phases."]}}